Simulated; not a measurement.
{"formula": "CuGa2S4", "space_group": "P-42m", "property": "plasma frequency and Fermi velocity", "method": {"name": "r²SCAN", "program": "The DFT code and BoltzTraP2 26.3.1", "known_error": "In our tests on 28 metals, its plasma frequencies missed the measured ones by 13% in the median and were mostly too high, most of all in the magnets Fe and FeSn, at 1.7 and 2.6 times the measured."}, "notes": ["BoltzTraP2 interpolated the bands from 195 irreducible k-points. The sums over the Fermi surface are at 300 K, without spin–orbit coupling. The plasma frequency is Drude's, unscreened. All electrons are taken to have one mean free path λ, which isn't calculated. Correlations that make electrons heavier are left out.", "These are the figures of the magnetic order that is given, and can change much with that order."], "caution": "The crystal's structure or ground state is in some doubt; see the notes after the results.", "values": {"plasma_frequency_eV": 2.04, "rms_fermi_velocity_1e5_m_per_s": 2.68, "resistivity_times_mean_free_path_1e-16_ohm_m2": 34.5, "lowest_plasma_frequency_eV": 0.91, "highest_plasma_frequency_eV": 2.42, "resistivity_times_mean_free_path_along_best_axis_1e-16_ohm_m2": 24.9, "resistivity_times_mean_free_path_along_worst_axis_1e-16_ohm_m2": 156}, "structure": {"cell": {"a": 5.086, "c": 5.487}, "sites": [["Cu", "1a", 0, 0, 0], ["Ga", "2f", 0.5, 0, 0.5], ["S", "4n", 0.2578, 0.2578, 0.2439]], "relaxed_in": "r²SCAN", "starting_structure": "a calculated one from the Alexandria database"}, "ground_state": {"method": "r²SCAN", "program": "dft", "energy_above_hull_meV_per_atom": 65, "magnetic_order": "antiferromagnetic"}, "notes_on_the_results": {"notes": ["The plasma frequency is 2.42 eV in the ab plane and 0.91 along c, with a root mean square of 2.04. On their own k-mesh, these sums have 0.45 states per eV and atom at the Fermi level.", "The resistivity times λ is 24.9 × 10⁻¹⁶ Ω m² in the ab plane and 156 along c, with a harmonic mean of 34.5.", "The remaining notes are on the crystal's structure and ground state.", "DFT often gives a metal weak moments that the real one lacks, so this one's may not be real."]}, "run_times": {"this_property": ["r²SCAN single point with band energies, 5 runs (14 atoms, 294 k-points, spin-polarised): from 22 s (bands at 40 k-points) to 77 s (bands at 320 k-points) on 16 vCPUs (AMD EPYC), summing to 4.2 min.", "BoltzTraP2, band interpolation and Boltzmann transport, 3 runs (14 atoms, 10 bands): from 3 s (40 irreducible k-points) to 4 s (195 irreducible k-points) on 4 vCPUs (Intel Xeon), summing to 10 s.", "Together these used 67 vCPU-minutes."]}}